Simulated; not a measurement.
{"formula": "Fe2TiO4", "space_group": "Imma", "property": "the elastic constants, and the bulk, shear and Young's moduli, in a hybrid", "method": {"name": "small strains in a hybrid, starting from the crystal as relaxed in PBE0", "program": "dft", "run_in": "PBE0", "in_general": "The crystal is strained slightly along each independent direction, in the hybrid that relaxed it and its own magnetic order. Each cell's atoms are relaxed on a coarse k-mesh, and r²SCAN's change of stress on a fine one corrects for that, except in a magnetic or correlated insulator, or where a strain nearly closes r²SCAN's gap. The moduli are Hill's means at 0 K. The DFT code relaxes the crystal and each strained cell's atoms, and gives the stresses. Our own scripts combine them and fit the constants.", "caveats": ["The real crystal is a cubic inverse spinel, with Ti and Fe mixed on the octahedral sites. This is an ordered model of it, in Imma, whose a and b axes lie at 45° to the cube's."]}, "caution": "Some of these results are doubtful; see the notes after them.", "values": {"bulk_modulus_in_GPa": null, "shear_modulus_in_GPa": null, "Young's_modulus_in_GPa": null}, "structure": {"cell": {"a": 5.862, "b": 5.951, "c": 8.882}, "sites": [["Fe", "4c", 0.25, 0.25, 0.25], ["Fe", "4e", 0, 0.25, 0.638], ["Ti", "4a", 0, 0, 0], ["O", "8h", 0, 0.0051, 0.2174], ["O", "8i", 0.2246, 0.25, 0.0021]], "relaxed_in": "PBE0", "starting_structure": "a guess, made by putting its elements into the structure of NiFe2O4 from the Materials Project"}, "notes_on_the_results": {"notes": ["There are no reliable elastic constants in PBE0. A strained cell lies 2.1 meV per atom lower than it would if its stress were linear in the strain, so the stresses give no reliable elastic constants. That can happen where a strain lets an open shell's orbitals or spins settle into another state, or where the crystal is near an instability.", "A linear fit to the stresses all the same gives, in GPa, C₁₁ = 222, C₁₂ = 89.6, C₁₃ = 147, C₂₂ = 324, C₂₃ = 126, C₃₃ = 240, C₄₄ = 79.5, C₅₅ = 66.1, C₆₆ = −16.7 (atoms relaxed under strains of about 1%, x along a and y in the plane of a and b). By those the crystal would be mechanically unstable. These numbers may be far off, and don't count as results."]}, "run_times": {"this_calculation": ["PBE0 relaxation in a fixed cell for the elastic constants, 7 runs (14 atoms, 75 k-points, spin-polarised): from 5.7 min (3 steps) to 76 min (12 steps) on 16 vCPUs, summing to 4.5 h."]}}